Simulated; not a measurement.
{"formula": "CaCoPtGe2", "space_group": "I-4m2", "property": "orbital make-up of the electronic states", "method": {"name": "r²SCAN, with Löwdin's projections of the states", "program": "our DFT code", "known_error": "In our tests on 61 crystals, our DFT code and VASP agreed within 0.05 eV on a centre and 1 point on a share nine times in ten, but another choice of orbitals often changes a share by 10 to 60% of itself, and typically moves a centre by 0.1 eV, or by 0.3 for an early metal's d and 0.7 for a metal's p."}, "notes": ["Our DFT code projects the states on free atoms' orbitals, made orthogonal by Löwdin's method, and our own script averages over energy, so counts and shares are approximate.", "A shell's centre is the mean energy of the middle 80% of its filled states, over all its element's atoms, and its marks are the means around their 10% and 90% points. Its count includes its share of the bonds, so a formally empty shell has one too.", "Energies are from the Fermi level, and states are counted down to −12 eV, or −17 for Ge 4s and Ge 4p. A shell may have gaps between its marks, so its centre is a mean and needn't be a level. Weight in a distant band can pull a mark far out, and the centre too.", "Densities of states are of both spins, and are converged to about 5%, except beside narrow peaks and in dips. Those at the Fermi level are averaged over about 0.1 eV, so beside a steep edge they take in its tail.", "The rest of the states lies in shells that aren't named, such as most elements' outer s, or in no orbital, as between the atoms. Most metals' empty p shells aren't projected on, so their neighbours' counts and shares take in part of that weight.", "The empty d shell of Ca is projected on for the shares, and not for the counts.", "The d shell of Ca is wide enough to take in part of the neighbours' states, so its weight at the Fermi level can be too high.", "These states are calculated without spin–orbit coupling, which would split Pt 5d.", "The remaining notes are on the crystal's structure and ground state.", "r²SCAN puts the magnetic metals Cr, Fe and Co too low in energy beside many of their compounds, so one that has been made can seem unstable, most of all where that element is among its competing phases.", "r²SCAN can give a metal moments that are too large, or that the real one lacks, and can choose the wrong order."], "structure": {"cell": {"a": 4.152, "c": 10.251}, "sites": [["Ca", "2a", 0, 0, 0], ["Co", "2c", 0, 0.5, 0.25], ["Pt", "2d", 0, 0.5, 0.75], ["Ge", "4e", 0, 0, 0.3742]], "relaxed_in": "r²SCAN", "starting_structure": "a calculated one from the Alexandria database"}, "values": {"filled_shells": {"Co 3d": {"electrons_per_atom": 7.9, "centre_eV": -1.98, "lower_mark_eV": -3.6, "upper_mark_eV": -0.7}, "Pt 5d": {"electrons_per_atom": 9.0, "centre_eV": -4.12, "lower_mark_eV": -5.9, "upper_mark_eV": -1.8}, "Ge 4s": {"electrons_per_atom": 1.5, "centre_eV": -9.26, "lower_mark_eV": -11.1, "upper_mark_eV": -3.0}, "Ge 4p": {"electrons_per_atom": 3.2, "centre_eV": -3.63, "lower_mark_eV": -6.5, "upper_mark_eV": -0.9}}, "states_at_the_fermi_level_per_eV_per_atom": 0.34, "mean_states_per_eV_per_atom_in_ranges_from_the_fermi_level": {"−1.5 to 0 eV": 0.68, "−0.3 to 0 eV": 0.37, "0 to 0.3 eV": 0.37, "0 to 1.5 eV": 0.45}, "shares_at_the_fermi_level_percent": {"Co 3d": 32, "Ge 4p": 30, "Ca 3d": 13, "Pt 5d": 11, "Ge 4s": 4, "the rest": 10}, "states_at_the_fermi_level_per_eV_per_atom_of_its_element": {"Ca 3d": 0.23, "Co 3d": 0.56, "Pt 5d": 0.2, "Ge 4s": 0.031, "Ge 4p": 0.26}}, "ground_state": {"method": "r²SCAN", "program": "our DFT code", "energy_above_hull_meV_per_atom": 7, "magnetic_order": "antiferromagnetic"}, "notes_on_the_results": {"notes": ["Within 1.5 eV of the Fermi level the density of states, per eV and atom and averaged over about 0.1 eV, is highest (1.08) at −0.90 eV. Within 1.5 eV of the Fermi level it is lowest (0.34) at −0.05 eV."]}, "run_times": {"this_property": ["Our DFT code, r²SCAN single point with density of states, 2 runs (10 atoms, 294 k-points, 1,859-point k-mesh for the density of states, spin-polarised): 2.0 to 2.1 min each on 16 vCPUs (AMD EPYC).", "Of these, the runs added for the analysis of the shells (methods run: r²SCAN) used 33 vCPU-minutes.", "Of these, the runs added for the analysis of the Fermi level (methods run: r²SCAN) used 31 vCPU-minutes.", "A calculation may also rest on runs that weren't added for it."]}}